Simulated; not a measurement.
{"subject": "Diffusion of one Cl adatom on Zn(0001)", "series": ["Adatoms on Zn(0001), in which the adatom changes", "Cl adatoms on metals' close-packed faces, in which the substrate's metal changes"], "substrate": "The cell has Zn₆₄ and one adatom, in 10.38 × 10.38 Å at 60°, and is 22.8 Å high. It was cut from the hcp crystal (a = 2.594 Å in r²SCAN+rVV10, and r²SCAN+rVV10's c/a of 1.881), with close-packed rows along x, and its lowest 32 atoms are held. The clean slab was relaxed in each semilocal method, also from one random shake, which found nothing lower by over 0.02 eV. No other reconstruction was tried, whatever the real face does.", "method": {"r²SCAN+rVV10": "Plane-wave PAW in the DFT code, with a cutoff of 450 eV (the middle of a smooth one), 3 × 3 k-points centred on Γ, Gaussian smearing of 0.15 eV extrapolated to zero, and a dipole correction. Sites and saddles were run without spin, unless a test of each found a lower magnetic state. Each site and saddle is converged to 0.03 eV/Å on DFT's own forces, and each saddle's DFT curvature along its path is negative or nearly zero, unless a doubt says otherwise. Forces had an SCF tolerance of 1e-6 eV an atom, which is looser than the default. Each energy had the default, and the program's search for lower electronic states.", "PBEsol": "Converged in the same way at its own lattice constant (+0.1%), with a cutoff of 420 eV. Its points began at r²SCAN+rVV10's, and it had no search of its own for other sites or paths.", "RPBE": "Converged in the same way at its own lattice constant (+3.2%), with a cutoff of 420 eV. r²SCAN+rVV10's points didn't give its barriers, so it had a search of its own, from those paths.", "search": "The learned potential PET-MAD-S v1.6.0, corrected to this case's 15 r²SCAN+rVV10 points, proposed the structures. From 6 unlike places it found 2 sites and traced 3 paths between sites. Exchange with the surface's atoms isn't covered. Every energy here is DFT's, but which sites a saddle joins, and the stability of each point in other directions, rest on that corrected potential.", "left_out": "The energies have no zero-point or thermal part, and no spin–orbit coupling. The cell is neutral, and the surface has no defects but those named."}, "known_errors": ["Against 87 measured barriers on flat faces, mostly of metals, r²SCAN+rVV10's median error is 26% (0.08 eV), more often too high than too low, which misses our mark of 20%. Between cases that share an adatom or a substrate and differ by over 0.1 eV, it has the right order in 169 of 186 pairs, with a mean error of 47% of the mean difference. The measurements have errors too, and those of different laboratories sometimes differ severalfold. On the 67 that all three have, the median errors are 25% in r²SCAN+rVV10, 26% in PBEsol and 19% in RPBE.", "Against 26 measured adsorption energies of metal atoms, nearly all on metals, r²SCAN+rVV10's median error is 26% (0.53 eV; always guessing the measured median gives 15%), and it binds too strongly in 21. That misses our mark of 10%.", "A harder search from other starts, begun on another potential, was made for 24 random cases of this sort. It changed none of 31 barriers by over 0.03 eV, and 2 more had a value in only one of the searches. Rearranged structures are only met by chance, and it met one over 0.1 eV below the usual search's lowest in 1 of those cases. In one its lowest site was 1.6 eV (20%) higher.", "In 15 random cases on flat metals, two more layers with a finer k-mesh and more vacuum changed barriers by a mean of 0.01 eV (2% of their mean size) and at most 0.03 eV, and adsorption energies by a mean of 0.04 eV (1% or less of their mean size) and at most 0.14 eV. In 1 case the larger cell gave no barrier. In one more the two cells' lowest sites were unlike structures, 2.8 eV apart.", "In 11 random cases on flat metals, a wider cell changed barriers by a mean of 0.01 eV (3% of their mean size) and at most 0.07 eV, and adsorption energies by a mean of 0.04 eV (1% of their mean size) and at most 0.11 eV. In one more the two cells' lowest sites were unlike structures, 1.1 eV apart."], "meanings": "An adsorption energy is from the clean slab and the free atom, and is negative where the atom binds. A barrier for hopping is the highest saddle on the lowest route that was found from the adatom's lowest site to a copy of it, less that site's energy. A structure counts as rearranged, and not as a site, if an atom of the slab has left its place, or if the adatom lies over 2 Å below where it would touch the slab from above (by covalent radii).", "energies_eV": {"barrier for hopping, in the easiest direction": {"r²SCAN+rVV10": 0.053, "PBEsol": 0.063, "RPBE": 0.068}, "adsorption energy": {"r²SCAN+rVV10": -3.199, "PBEsol": -3.258, "RPBE": -2.875}}, "agreement_between_methods": ["The barrier for hopping spans 0.015 eV among these 3 methods, or 24% of their mean size.", "The adsorption energy spans 0.383 eV among these 3 methods, or 12% of their mean size.", "They agree on the sign of each energy that more than one of them gives."], "rates_per_second": {"about": "At 25, 100, 250 and 400 °C, for crossing one copy of that saddle from the site that its barrier counts from, by transition-state theory with no tunnelling or recrossing. Every method takes r²SCAN+rVV10's prefactors, which treat the adatom alone, on a held slab, as a quantum harmonic oscillator. The prefactors haven't been checked against measurements, and an error of 0.1 eV in a barrier changes a rate 49-fold at 25 °C and 5.6-fold at 400 °C.", "hopping, in the easiest direction": {"prefactor": "4.1e12, 4.1e12, 4.1e12, 4.1e12 (from vibrations of 1.7, 3.0 and 6.6 THz at the site, and 1.0 and 7.7 THz across the saddle)", "note": "The barrier is under 3 kT from 25 °C in r²SCAN+rVV10, PBEsol and RPBE. The motion is then no longer by separate hops, and the rate is only a scale.", "r²SCAN+rVV10": "5.2e11, 7.9e11, 1.3e12, 1.6e12", "PBEsol": "3.5e11, 5.8e11, 1.0e12, 1.4e12", "RPBE": "2.9e11, 4.9e11, 9.1e11, 1.3e12", "fastest_over_slowest": "1.8, 1.6, 1.4, 1.3"}}, "routes_in_r²SCAN+rVV10": {"barrier for hopping, in the easiest direction": "Routes of this height span the whole plane. On the corrected potential one of them has 2 moves, of 1.5 and 1.1 Å, and advances by (-1.3, 2.2) Å."}, "sites_and_saddles_in_r²SCAN+rVV10": {"lowest site": {"place": "a bridge", "nearest_neighbours_A": "2 Zn at 2.43", "height_over_the_clean_slab's_outermost_atom_A": 2.51, "most_displaced_atom_of_the_slab": "Zn, by 0.49 Å", "adatom's_Bader_charge_e": -0.64, "adatom's_Hirshfeld_moment_muB": 0.0, "change_in_the_work_function_eV": 0.66, "atoms_around_the_adatom_A": "Cl 0.00 0.00 0.00; Zn -0.76 -1.11 -2.02; Zn 0.58 1.22 -2.03; Zn 1.90 -1.10 -2.51; Zn -2.01 1.16 -2.64; Zn 0.56 -3.29 -2.53; Zn 3.13 1.17 -2.53"}, "saddle of the hop": {"energy_over_the_lowest_site_eV": 0.053, "place": "0.5 Å from a bridge", "nearest_neighbours_A": "1 Zn at 2.24", "height_over_the_clean_slab's_outermost_atom_A": 2.72, "most_displaced_atom_of_the_slab": "Zn, by 0.68 Å", "adatom's_Bader_charge_e": -0.64, "adatom's_Hirshfeld_moment_muB": 0.0, "change_in_the_work_function_eV": 1.0, "adatom's_rough_share_of_the_motion_along_the_path": 0.7, "atoms_around_the_adatom_A": "Cl 0.00 0.00 0.00; Zn -0.56 -0.73 -2.05; Zn 0.76 1.55 -2.60; Zn 2.06 -0.69 -2.74; Zn -1.82 1.54 -2.78; Zn 0.75 -2.91 -2.74; Zn -3.10 -0.68 -2.74"}, "other site 1": {"energy_over_the_lowest_site_eV": 0.033, "nearest_neighbours_A": "1 Zn at 2.20", "height_over_the_clean_slab's_outermost_atom_A": 2.95, "most_displaced_atom_of_the_slab": "Zn, by 0.75 Å", "adatom's_Bader_charge_e": -0.64, "adatom's_Hirshfeld_moment_muB": 0.0, "change_in_the_work_function_eV": 1.21, "atoms_around_the_adatom_A": "Cl 0.00 0.00 0.00; Zn -0.03 -0.06 -2.20; Zn 1.26 2.16 -2.96; Zn -1.31 2.16 -2.96; Zn 2.54 -0.06 -2.96; Zn -2.59 -0.06 -2.96; Zn 1.26 -2.28 -2.96; Zn -1.30 -2.28 -2.96"}}, "in_the_other_searches": {"RPBE": {"lowest site": {"nearest_neighbours_A": "1 Zn at 2.23", "size_of_the_adatom's_moment_muB": 0.0}, "saddle of the easiest hop": {"nearest_neighbours_A": "1 Zn at 2.34", "size_of_the_adatom's_moment_muB": 0.0}}}, "clean_surface": {"work_function_eV": {"r²SCAN+rVV10": 3.97, "PBEsol": 3.94, "RPBE": 3.68}, "top_layer's_d_band_centre_from_the_Fermi_level_eV": {"r²SCAN+rVV10": {"Zn": -7.55}}}, "free_atom": {"moment_muB": {"r²SCAN+rVV10": 1.0, "PBEsol": 1.0, "RPBE": 1.0}}, "run_times": ["r²SCAN+rVV10 relaxation of a bulk metal in the DFT code (2 atoms): 10 s on 8 vCPUs (AMD EPYC).", "r²SCAN+rVV10 relaxation of a clean slab (64 atoms): 138 s on 16 vCPUs (AMD EPYC).", "search for sites and paths on the learned potential PET-MAD-S v1.6.0 (65 atoms): 84 s on 8 vCPUs (Intel Xeon).", "r²SCAN+rVV10 single points that steer the search in the DFT code, 3 runs (65 atoms): 9 to 15 s each on one H100.", "search for sites and paths on the learned potential PET-MAD-S v1.6.0, corrected to the DFT points so far, 6 runs (65 atoms): 159 to 255 s each on 8 vCPUs (AMD EPYC, Intel Xeon).", "r²SCAN+rVV10 points that settle a minimum, and its search for lower states, in the DFT code, 2 runs (65 atoms): 30 to 31 s each on one H100.", "r²SCAN+rVV10 points that settle a saddle, and its search for lower states, in the DFT code, 2 runs (65 atoms): 28 to 41 s each on one H100.", "r²SCAN+rVV10 single point of a clean slab, with the search for lower states, in the DFT code (64 atoms): 156 s on 16 vCPUs (AMD EPYC).", "r²SCAN+rVV10 states of a free atom in the DFT code (1 atoms): 175 s on 8 vCPUs (AMD EPYC).", "r²SCAN+rVV10 single points for the adatom's vibrations in the DFT code, 2 runs (65 atoms): 16 s each on one H100.", "PBEsol relaxation of a bulk metal in the DFT code (2 atoms): 8 s on 8 vCPUs (AMD EPYC).", "PBEsol relaxation of a clean slab, 2 runs (64 atoms): 14 to 156 s each on 16 vCPUs (AMD EPYC).", "PBEsol single point of a clean slab, with the search for lower states, in the DFT code (64 atoms): 84 s on 16 vCPUs (AMD EPYC).", "PBEsol states of a free atom in the DFT code (1 atoms): 29 s on 8 vCPUs (AMD EPYC).", "PBEsol points that settle a minimum, and its search for lower states, in the DFT code, 2 runs (65 atoms): 29 to 42 s each on one H100.", "PBEsol points that settle a saddle, and its search for lower states, in the DFT code, 2 runs (65 atoms): 26 to 30 s each on one H100.", "RPBE relaxation of a bulk metal in the DFT code (2 atoms): 8 s on 8 vCPUs (AMD EPYC).", "RPBE relaxation of a clean slab, 2 runs (64 atoms): 20 to 102 s each on 16 vCPUs (AMD EPYC, Intel Xeon).", "RPBE single point of a clean slab, with the search for lower states, in the DFT code (64 atoms): 134 s on 16 vCPUs (Intel Xeon).", "RPBE states of a free atom in the DFT code (1 atoms): 31 s on 8 vCPUs (AMD EPYC).", "RPBE points that settle a minimum, and its search for lower states, in the DFT code, 2 runs (65 atoms): 34 to 50 s each on one H100.", "RPBE points that settle a saddle, and its search for lower states, in the DFT code, 2 runs (65 atoms): 37 to 41 s each on one H100.", "RPBE single points that steer the search in the DFT code (65 atoms): 8 s on one H100."]}